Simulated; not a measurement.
{"formula": "La3Pt7B2", "space_group": "R-3m", "property": "orbital make-up of the electronic states", "method": {"name": "r²SCAN, with Löwdin's projections of the states", "program": "our DFT code", "known_error": "In our tests on 61 crystals, our DFT code and VASP agreed within 0.05 eV on a centre and 1 point on a share nine times in ten, but another choice of orbitals often changes a share by 10 to 60% of itself, and typically moves a centre by 0.1 eV, or by 0.3 for an early metal's d and 0.7 for a metal's p."}, "notes": ["Our DFT code projects the states on free atoms' orbitals, made orthogonal by Löwdin's method, and our own script averages over energy, so counts and shares are approximate.", "A shell's centre is the mean energy of the middle 80% of its filled states, over all its element's atoms, and its marks are the means around their 10% and 90% points. Its count includes its share of the bonds, so a formally empty shell has one too.", "Energies are from the Fermi level, and states are counted down to −12 eV, or −17 for La 5d and B 2p. A shell may have gaps between its marks, so its centre is a mean and needn't be a level. Weight in a distant band can pull a mark far out, and the centre too.", "Densities of states are of both spins, and are converged to about 5%, except beside narrow peaks and in dips. Those at the Fermi level are averaged over about 0.1 eV, so beside a steep edge they take in its tail.", "The rest of the states lies in shells that aren't named, such as most elements' outer s, or in no orbital, as between the atoms. Most metals' empty p shells aren't projected on, so their neighbours' counts and shares take in part of that weight.", "The d shell of La is wide enough to take in part of the neighbours' states, so its weight in the filled states and at the Fermi level can be too high.", "The f shell of La is empty in the free atom, so its count is mixed in from other states, and its weight in the filled states and at the Fermi level depends much on the projection.", "These states are calculated without spin–orbit coupling, which would split Pt 5d."], "structure": {"cell": {"a": 5.575, "c": 23.289}, "sites": [["La", "3a", 0, 0, 0], ["La", "6c", 0, 0, 0.1451], ["Pt", "3b", 0, 0, 0.5], ["Pt", "18h", 0.1661, 0.8339, 0.3992], ["B", "6c", 0, 0, 0.3306]], "relaxed_in": "r²SCAN", "starting_structure": "a calculated one from the Alexandria database"}, "values": {"filled_shells": {"La 5d": {"electrons_per_atom": 2.1, "centre_eV": -3.38, "lower_mark_eV": -6.6, "upper_mark_eV": -0.5}, "La 4f": {"electrons_per_atom": 0.2, "centre_eV": -2.64, "lower_mark_eV": -5.4, "upper_mark_eV": -0.3}, "Pt 5d": {"electrons_per_atom": 8.8, "centre_eV": -4.1, "lower_mark_eV": -6.4, "upper_mark_eV": -2.1}, "B 2p": {"electrons_per_atom": 2.5, "centre_eV": -5.32, "lower_mark_eV": -7.8, "upper_mark_eV": -1.1}}, "states_at_the_fermi_level_per_eV_per_atom": 0.37, "mean_states_per_eV_per_atom_in_ranges_from_the_fermi_level": {"−1.5 to 0 eV": 0.36, "−0.3 to 0 eV": 0.38, "0 to 0.3 eV": 0.5, "0 to 1.5 eV": 0.74}, "shares_at_the_fermi_level_percent": {"Pt 5d": 36, "La 5d": 32, "B 2p": 9, "La 4f": 5, "the rest": 17}, "states_at_the_fermi_level_per_eV_per_atom_of_its_element": {"La 5d": 0.48, "La 4f": 0.082, "Pt 5d": 0.23, "B 2p": 0.2}}, "ground_state": {"method": "r²SCAN", "program": "our DFT code", "energy_above_hull_meV_per_atom": 70, "magnetic_order": "none"}, "notes_on_the_results": {"notes": ["Within 1.5 eV of the Fermi level the density of states, per eV and atom and averaged over about 0.1 eV, is highest (1.14) at the upper end of that range. Within 1.5 eV of the Fermi level it is lowest (0.19) at −0.75 eV."]}, "run_times": {"this_property": ["Our DFT code, r²SCAN single point with density of states (12 atoms, 8×8×8 k-mesh, 14×14×14 k-mesh for the density of states): 49 s on 16 vCPUs (Intel Xeon)."]}}